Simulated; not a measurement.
{"formula": "BaYb2Sb2", "space_group": "P-3m1", "property": "Bader charges", "method": {"name": "r²SCAN+rVV10, with Bader's analysis of the density", "program": "our DFT code", "known_error": "In our tests on over 100 crystals, our DFT code's and VASP's mean charges of an element differed by 0.01 e in the median, and by about 0.3 e at most, in perchlorates, where our DFT code's match a calculation with all the electrons."}, "notes": ["A Bader charge is not an oxidation state: in a salt it's usually smaller, and in an alloy it also counts how the atoms share the space.", "Our own script averages the atoms' charges, and gives any maximum of the density on a bond between two like atoms of a non-metal or metalloid to those atoms.", "Electrons between the atoms, as in an electride, count as an atom's unless the density has a maximum there.", "The values leave out spin–orbit coupling.", "The remaining notes are on the crystal's structure and ground state.", "r²SCAN binds trivalent Yb too weakly, by about 0.6 eV for each Yb atom beyond its usual error, and divalent YbCl₂ by 0.4, in our tests against measurement."], "caution": "The crystal's structure or ground state is in some doubt; see the notes after the results.", "structure": {"cell": {"a": 5.102, "c": 8.35}, "sites": [["Ba", "1a", 0, 0, 0], ["Yb", "2d", "1/3", "2/3", 0.3676], ["Sb", "2d", "1/3", "2/3", 0.7471]], "relaxed_in": "r²SCAN+rVV10", "starting_structure": "a calculated one from the Open Quantum Materials Database"}, "values": {"mean_charges_e": {"Ba": 1.32, "Yb": 1.3, "Sb": -1.96}, "mean_basin_volumes_Å3": {"Ba": 30.9, "Yb": 22.0, "Sb": 56.7}}, "ground_state": {"method": "r²SCAN+rVV10", "program": "our DFT code", "energy_above_hull_meV_per_atom": 58, "magnetic_order": "none"}, "notes_on_the_results": {"notes": ["The remaining notes are on the crystal's structure and ground state.", "r²SCAN puts ytterbium's filled 4f states too high, which often closes a gap. In that functional the crystal's electrons nearly fill whole bands, so the real one may well be a semiconductor.", "Spin–orbit coupling takes the ground state's density of states at the Fermi level from 0.90 to 15.93 per eV per atom. So large a change may come from a sharp peak, and is then unreliable."]}, "run_times": {"this_property": ["Our DFT code, r²SCAN+rVV10 single point with Bader charges (5 atoms, 576 k-points): 50 s on 4 vCPUs (Intel Xeon)."]}}